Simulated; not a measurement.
{"formula": "Sb2O3", "space_group": "Pccn", "property": "point defect", "of": {"defect": "interstitial H"}, "method": {"name": "HSE06 supercell at one k-point, with the atoms held where r²SCAN left them after a search in PBEsol, and corrected for its size", "program": "VASP 6.6.1, with our DFT code for the band gap and the permittivities, and pydefect 0.10.1 for the correction", "known_error": "Hydrogen's levels were 0.09 eV from measured ones on average in eight semiconductors, though in wide gaps it came out deep where a shallow state is also seen."}, "notes": ["Charges from +1 to −1 were calculated, in a supercell of 80 atoms whose images lie 10.9 Å apart. There, at one mean-value k-point, away from Γ, VASP relaxed 14 defect structures with PBEsol, and then, with r²SCAN, the best at each charge that the defect held. A relaxation stops, often at its first step in the second functional, once it is predicted to gain under 4 meV more in the first or 8 meV in the second, and that gain is counted. One that runs out of steps may have up to 50 meV left. The size correction (after Kumagai and Oba) uses a static permittivity taken as 13 to over 200 by axis. In our DFT code's perturbation theory with r²SCAN a polar vibration is too near zero in frequency to fix the permittivity, and that vibration is taken as real and very soft.", "VASP then ran HSE06 on four of the defect's structures and on the perfect cell, with the atoms held. Those are the states that were stable in r²SCAN or might become so, and the hybrid hasn't tested any other charge. The valence-band top is the perfect cell's highest level, moved by r²SCAN's step from its k-point to the true top, and the gap of 3.2 eV is HSE06's by our DFT code. These values leave out spin–orbit coupling, which hardly changes the ground state's gap.", "Only its likeliest places were calculated, so a lower one may have been missed. Only the nearest neighbours are listed, so longer bonds may be left out.", "The remaining notes are on the crystal's structure and ground state.", "The gap in r²SCAN is typically 20 to 30% too narrow, by our tests."], "caution": "Some of these results are doubtful; see the notes after them.", "structure": {"cell": {"a": 5.029, "b": 12.519, "c": 5.438}, "sites": [["Sb", "8e", 0.0465, 0.1274, 0.1786], ["O", "4c", 0.25, 0.25, 0.5247], ["O", "8e", 0.152, 0.0592, 0.8567]], "relaxed_in": "r²SCAN", "starting_structure": "a measured one from the Crystallography Open Database"}, "values": {"host_band_gap_eV": 3.19, "stable_charges": [1, -1], "transition_levels": [{"charges": "+1/-1", "above_valence_band_eV": 2.34, "below_conduction_band_eV": 0.85}]}, "ground_state": {"method": "r²SCAN", "program": "our DFT code", "energy_above_hull_meV_per_atom": 0, "magnetic_order": "none"}, "notes_on_the_results": {"notes": ["As the Fermi level rises through the gap, the defect's charge goes from +1 to −1. (+1/−1) lies 2.34 eV above the valence-band top and 0.85 eV below the conduction-band bottom. It takes more than one electron at once (negative U), and there the charge 0 lies 0.84 eV higher by a hydrogen-like estimate.", "Counting from the valence-band top, the study from r²SCAN's energies, in the same gap, has (+1/−1) at 2.23 eV.", "At a charge of +1, it has 1 O at 0.99 Å. At a charge of −1, it has 1 Sb at 1.78 Å.", "HSE06 often makes so wide a gap too narrow, by a few tenths of an eV or, in the widest, by over 2 eV, so levels may lie further from one edge or both than is given, and one just inside the true gap may be missed.", "Another form of this crystal is 2 meV per atom lower, so this one may be unstable to a distortion that this supercell can't hold.", "The remaining notes are on the crystal's structure and ground state.", "The crystal's relaxation moved far from the starting structure."]}, "run_times": {"this_property": ["Our DFT code, r²SCAN single point, 2 runs (20 atoms): 8 s (36 k-points) and 15 s (120 k-points) on 4 vCPUs (AMD EPYC).", "Our DFT code, HSE06 single point (20 atoms, 36 k-points): 53 s on 16 vCPUs (AMD EPYC).", "Our DFT code, r²SCAN single point with band energies (20 atoms, 64 k-points, bands at 4 k-points): 12 s on 4 vCPUs (AMD EPYC).", "Our DFT code, r²SCAN DFPT Γ-point phonons, permittivity and Born charges with their ground state (20 atoms, 48 k-points, further k-points of its own for the field's response): 69 s on 16 vCPUs (AMD EPYC).", "Our DFT code, r²SCAN DFPT Γ-point phonons with their ground state (20 atoms, 160 k-points): 1.7 min on 16 vCPUs (AMD EPYC).", "pydefect, finite-size charge corrections, 22 runs: 3 to 6 s each on 4 vCPUs, summing to 88 s.", "Its runs, timed or not, include those on the perfect crystal, and the semilocal search for the defect's structures."]}}